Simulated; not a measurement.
{"formula": "CePd2Sn4", "space_group": "Cmcm", "property": "orbital make-up of the electronic states", "method": {"name": "r²SCAN, with Löwdin's projections of the states", "program": "our DFT code", "known_error": "In our tests on 61 crystals, our DFT code and VASP agreed within 0.05 eV on a centre and 1 point on a share nine times in ten, but another choice of orbitals often changes a share by 10 to 60% of itself, and typically moves a centre by 0.1 eV, or by 0.3 for an early metal's d and 0.7 for a metal's p."}, "notes": ["Our DFT code projects the states on free atoms' orbitals, made orthogonal by Löwdin's method, and our own script averages over energy, so counts and shares are approximate.", "A shell's centre is the mean energy of the middle 80% of its filled states, over all its element's atoms, and its marks are the means around their 10% and 90% points. Its count includes its share of the bonds, so a formally empty shell has one too.", "Energies are from the Fermi level, and states are counted down to −12 eV, or −17 for Ce 5d, Sn 5s and Sn 5p. A shell may have gaps between its marks, so its centre is a mean and needn't be a level. Weight in a distant band can pull a mark far out, and the centre too.", "Densities of states are of both spins, and are converged to about 5%, except beside narrow peaks and in dips. Those at the Fermi level are averaged over about 0.1 eV, so beside a steep edge they take in its tail.", "The rest of the states lies in shells that aren't named, such as most elements' outer s, or in no orbital, as between the atoms. Most metals' empty p shells aren't projected on, so their neighbours' counts and shares take in part of that weight.", "The d shell of Ce is wide enough to take in part of the neighbours' states, so its weight in the filled states and at the Fermi level can be too high.", "These states are calculated without spin–orbit coupling, which would split Ce 4f and Sn 5p.", "The remaining notes are on the crystal's structure and ground state.", "r²SCAN leaves the 4f electron of trivalent Ce at the Fermi level, which can make an insulator a metal. A partly filled 4f shell has several states in r²SCAN, and a calculation can end in one that is up to 0.1 eV per atom above the lowest. r²SCAN puts grey tin, the reference for Sn, about 0.1 eV per atom too far below white tin, the metal (against the real difference in Mehl et al., arXiv:2010.07168). So a metal's formation energy can be about 0.1 eV too high for each Sn atom, as our fit to measured intermetallics also finds, with a wide scatter. That changes its energy above the hull only where elemental Sn is a competing phase.", "r²SCAN can give a metal moments that are too large, or that the real one lacks, and can choose the wrong order."], "caution": "The crystal's structure or ground state is in some doubt; see the notes after the results.", "structure": {"cell": {"a": 16.461, "b": 6.342, "c": 6.168}, "sites": [["Ce", "4c", 0, 0.2305, 0.25], ["Pd", "8e", 0.171, 0, 0], ["Sn", "8g", 0.0872, 0.722, 0.25], ["Sn", "8g", 0.2013, 0.349, 0.25]], "relaxed_in": "r²SCAN", "starting_structure": "a calculated one from the Materials Project"}, "values": {"filled_shells": {"Ce 5d": {"electrons_per_atom": 2.2, "centre_eV": -2.2, "lower_mark_eV": -7.0, "upper_mark_eV": -0.3}, "Ce 4f": {"electrons_per_atom": 1.2, "centre_eV": -0.45, "lower_mark_eV": -1.3, "upper_mark_eV": -0.2}, "Pd 4d": {"electrons_per_atom": 9.3, "centre_eV": -3.6, "lower_mark_eV": -5.1, "upper_mark_eV": -2.1}, "Sn 5s": {"electrons_per_atom": 1.4, "centre_eV": -7.35, "lower_mark_eV": -9.7, "upper_mark_eV": -2.4}, "Sn 5p": {"electrons_per_atom": 2.6, "centre_eV": -2.99, "lower_mark_eV": -6.9, "upper_mark_eV": -0.7}}, "states_at_the_fermi_level_per_eV_per_atom": 0.42, "mean_states_per_eV_per_atom_in_ranges_from_the_fermi_level": {"−1.5 to 0 eV": 0.62, "−0.3 to 0 eV": 0.53, "0 to 0.3 eV": 0.41, "0 to 1.5 eV": 1.11}, "shares_at_the_fermi_level_percent": {"Sn 5p": 40, "Ce 5d": 23, "Ce 4f": 13, "Pd 4d": 13, "Sn 5s": 7, "the rest": 5}, "states_at_the_fermi_level_per_eV_per_atom_of_its_element": {"Ce 5d": 0.69, "Ce 4f": 0.38, "Pd 4d": 0.19, "Sn 5s": 0.052, "Sn 5p": 0.29}}, "ground_state": {"method": "r²SCAN", "program": "our DFT code", "energy_above_hull_meV_per_atom": 3, "magnetic_order": "ferromagnetic", "kind_of_order_is_decided_in_this_method": false}, "notes_on_the_results": {"notes": ["Within 1.5 eV of the Fermi level the density of states, per eV and atom and averaged over about 0.1 eV, is highest (2.92) at +1.45 eV. Within 1.5 eV of the Fermi level it is lowest (0.41) at +0.20 eV.", "The remaining notes are on the crystal's structure and ground state.", "The magnetic order is undecided, since the lowest states are too close to rank with confidence.", "A distortion to a lower symmetry strains the crystal by up to 0.2% and shifts atoms by up to 0.01 Å, which is averaged out in the structure that is given."]}, "run_times": {"this_property": ["Our DFT code, r²SCAN single point with density of states (28 atoms, 80 k-points, 8×8×8 k-mesh for the density of states, spin-polarised): 16 min on 16 vCPUs (AMD EPYC)."]}}